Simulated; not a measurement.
{"formula": "SrAu2F12", "space_group": "P-4m2", "property": "dielectric response", "method": {"name": "r²SCAN perturbation theory for the field, and r²SCAN+rVV10 finite displacements for the vibrations, at 0 K", "program": "dft"}, "notes": ["The indices and the reflectance, at normal incidence, hold well below the gap and above the vibrations, and the polarisability is by Clausius and Mossotti's relation. A single permittivity is a mean over directions, and the single index and the reflectance follow from the mean electronic permittivity. The principal indices are listed lowest first, and the birefringence is their spread.", "Tensors have x along a and y in the plane of a and b, and a Born tensor is that of the atom at its site's listed position, with a row for each direction of the field. An element's sites are numbered in the structure's order.", "The listed frequencies are harmonic, at Γ and transverse, with each degenerate set given once, and a negative one is imaginary. Stability away from Γ wasn't calculated.", "The values leave out spin–orbit coupling.", "The remaining notes are on the crystal's structure and ground state.", "In our tests on compounds of Rh, Ir, Pd, Pt or Au with oxygen or a halogen, the gap in r²SCAN+rVV10 was typically 30 to 50% narrower than HSE06's, which may itself be too wide.", "With spin–orbit coupling a gap in r²SCAN+rVV10 is usually too narrow, so it needn't be nearer the real one than the gap without."], "caution": "Some of these results are doubtful; see the notes after them.", "structure": {"cell": {"a": 6.08, "c": 6.505}, "sites": [["Sr", "1a", 0, 0, 0], ["Au", "2g", 0, 0.5, 0.2587], ["F", "2g", 0, 0.5, 0.549], ["F", "2g", 0, 0.5, 0.9637], ["F", "8l", 0.2087, 0.2647, 0.2491]], "relaxed_in": "r²SCAN+rVV10", "starting_structure": "a guess, made by putting other elements into another crystal's structure, and relaxing or resizing it with learned potentials"}, "values": {"static_permittivity": null, "electronic_permittivity": 2.48, "ionic_permittivity": null, "refractive_index": 1.57, "principal_refractive_indices": [1.57, 1.57, 1.581], "birefringence": 0.011, "reflectance_below_the_gap": 0.05, "electronic_polarisability_Å3_per_formula_unit": 18.9, "static_permittivity_tensor": null, "electronic_permittivity_tensor": [[2.47, 0, 0], [0, 2.47, 0], [0, 0, 2.5]], "born_charges_e": [{"site": "Sr", "mean": 2.44, "tensor": [[2.52, 0, 0], [0, 2.52, 0], [0, 0, 2.28]]}, {"site": "Au", "mean": 2.74, "tensor": [[2.28, 0, 0], [0, 3.16, 0], [0, 0, 2.77]]}, {"site": "F1", "mean": -0.62, "tensor": [[-0.29, 0, 0], [0, -0.32, 0], [0, 0, -1.26]]}, {"site": "F2", "mean": -0.78, "tensor": [[-0.32, 0, 0], [0, -0.6, 0], [0, 0, -1.41]]}, {"site": "F3", "mean": -0.64, "tensor": [[-0.57, 0.44, 0.05], [0.36, -1.04, -0.23], [-0.02, -0.14, -0.31]]}], "infrared_active_frequencies_cm-1": [-56, 63, 93, 125, 126, 186, 217, 237, 240, 247, 265, 284, 311, 592, 604, 631, 639, 655], "permittivity_that_each_adds": null, "other_optical_frequencies_cm-1": [63, 89, 96, 241, 249, 253, 299, 589, 589, 590, 604, 654], "highest_polar_longitudinal_frequency_cm-1": 681}, "ground_state": {"method": "r²SCAN+rVV10", "program": "dft", "energy_above_hull_meV_per_atom": 0, "magnetic_order": "none"}, "notes_on_the_results": {"notes": ["The static permittivity is too unsure to count as a result. A vibration at Γ is imaginary, at 56i cm⁻¹, so in r²SCAN+rVV10 the crystal would distort, unless zero-point motion or heat holds it. The ions' response holds only at a minimum. Moving the atoms along the vibration at 56i cm⁻¹ would lower the space group to Pm or C2, or further, depending on how its components are combined. From the electrons and the real vibrations alone, the static permittivity would be 3.86 in the plane of a and b and 3.47 along c, with a mean of 3.73. That leaves out a polar vibration that came out imaginary or at zero, so a real crystal's value may be far higher for a field along that vibration's dipole.", "The lowest optical vibration's kinetic energy is 81% F and 17% Sr, and the highest one's 84% F and 16% Au.", "By site, the lowest vibration's kinetic energy is 34% F3, 30% F2, 17% Sr and 17% F1."], "on_the_method": {"known_error": "In our tests against measurements, in r²SCAN, electronic permittivities under 5, in transition metals' compounds, were typically 10% off (4 crystals)."}}, "run_times": {"this_property": ["r²SCAN+rVV10 finite-difference Γ-point phonons with their ground state (15 atoms, 64 k-points): 52 s on 16 vCPUs (AMD EPYC).", "r²SCAN DFPT permittivity and Born charges with their ground state (15 atoms, 64 k-points, further k-points of its own for the field's response): 25 s on 16 vCPUs (AMD EPYC).", "Together these used 21 vCPU-minutes."]}}